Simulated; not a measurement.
{"formula": "BaLa2Cr2O7", "space_group": "I4/mmm", "property": "Bader charges", "method": {"name": "r²SCAN+U (U = 1 eV on Cr), with Bader's analysis of the density", "program": "our DFT code", "known_error": "In our tests on over 100 crystals, our DFT code's and VASP's mean charges of an element differed by 0.01 e in the median, and by about 0.3 e at most, in perchlorates, where our DFT code's match a calculation with all the electrons."}, "notes": ["Sites are numbered by element in the order of the structure's list, and are given only where an element's atoms differ by 0.05 e or more.", "A Bader charge is not an oxidation state: in a salt it's usually smaller, and in an alloy it also counts how the atoms share the space.", "Our own script averages the atoms' charges, and gives any maximum of the density on a bond between two like atoms of a non-metal or metalloid to those atoms.", "The remaining notes are on the crystal's structure and ground state.", "In our tests on oxides, the gap in r²SCAN with a U missed measured ones by 0.5 eV on average, and was about as often too wide as too narrow.", "r²SCAN+U can choose the wrong magnetic order, or give one to a crystal that really has none."], "values": {"mean_charges_e": {"Ba": 1.56, "La": 2.1, "Cr": 1.85, "O": -1.35}, "charges_of_unlike_sites_e": {"O1": -1.34, "O2": -1.39, "O3": -1.33}, "mean_basin_volumes_Å3": {"Ba": 20.5, "La": 18.0, "Cr": 7.5, "O": 12.3}}, "structure": {"cell": {"a": 3.937, "c": 20.3}, "sites": [["Ba", "2a", 0, 0, 0], ["La", "4e", 0, 0, 0.1809], ["Cr", "4e", 0, 0, 0.402], ["O", "2b", 0, 0, 0.5], ["O", "4e", 0, 0, 0.298], ["O", "8g", 0, 0.5, 0.1053]], "relaxed_in": "r²SCAN+U (U = 1 eV on Cr)", "starting_structure": "a guess, made by putting other elements into another crystal's structure, and relaxing or resizing it with learned potentials"}, "ground_state": {"method": "r²SCAN+U", "program": "our DFT code", "energy_above_hull_meV_per_atom": 0, "magnetic_order": "antiferromagnetic"}, "run_times": {"this_property": ["Our DFT code, r²SCAN+U single point with Bader charges (24 atoms, 189 k-points, spin-polarised): 51 s on 16 vCPUs (AMD EPYC)."]}}